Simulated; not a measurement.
{"formula": "TlFeVS3", "space_group": "P2_1/m", "property": "orbital make-up of the electronic states", "method": {"name": "r²SCAN, with Löwdin's projections of the states", "program": "our DFT code", "known_error": "In our tests on 61 crystals, our DFT code and VASP agreed within 0.05 eV on a centre and 1 point on a share nine times in ten, but another choice of orbitals often changes a share by 10 to 60% of itself, and typically moves a centre by 0.1 eV, or by 0.3 for an early metal's d and 0.7 for a metal's p."}, "notes": ["Our DFT code projects the states on free atoms' orbitals, made orthogonal by Löwdin's method, and our own script averages over energy, so counts and shares are approximate.", "A shell's centre is the mean energy of the middle 80% of its filled states, over all its element's atoms, and its marks are the means around their 10% and 90% points. Its count includes its share of the bonds, so a formally empty shell has one too.", "Energies are from the valence-band top, and states are counted down to −12 eV, or −17 for Tl 6s, Tl 6p, V 3d and S 3p. A shell may have gaps between its marks, so its centre is a mean and needn't be a level. Weight in a distant band can pull a mark far out, and the centre too.", "The shares of the highest filled and the lowest empty state are means over any states that are degenerate with them. Those within 0.3 eV can differ, since a flatter band nearby can outweigh that state.", "The rest of the states lies in shells that aren't named, such as most elements' outer s, or in no orbital, as between the atoms. Most metals' empty p shells aren't projected on, so their neighbours' counts and shares take in part of that weight.", "These states are calculated without spin–orbit coupling, which would split Tl 6p.", "The remaining notes are on the crystal's structure and ground state.", "r²SCAN's large moments can open a gap in a chalcogenide or pnictide of Fe, Co or Ni that is really a metal, as FeSe is, though a real gap may also be over twice as wide.", "r²SCAN can choose the wrong magnetic order, or give one to a crystal that really has none."], "structure": {"cell": {"a": 8.042, "b": 3.624, "c": 9.468, "beta": 114.12}, "sites": [["Tl", "2e", 0.0231, 0.25, 0.2503], ["Fe", "2e", 0.4584, 0.25, 0.8746], ["V", "2e", 0.5409, 0.25, 0.343], ["S", "2e", 0.2456, 0.25, 0.6368], ["S", "2e", 0.3426, 0.25, 0.0615], ["S", "2e", 0.6526, 0.25, 0.6259]], "relaxed_in": "r²SCAN", "starting_structure": "a calculated one from the Open Quantum Materials Database"}, "values": {"filled_shells": {"Tl 6s": {"electrons_per_atom": 1.9, "centre_eV": -5.02, "lower_mark_eV": -6.8, "upper_mark_eV": -2.0}, "Tl 6p": {"electrons_per_atom": 0.9, "centre_eV": null, "lower_mark_eV": null, "upper_mark_eV": -1.5}, "Fe 3d": {"electrons_per_atom": 6.4, "centre_eV": -3.67, "lower_mark_eV": -5.6, "upper_mark_eV": -1.1}, "V 3d": {"electrons_per_atom": 3.7, "centre_eV": -1.92, "lower_mark_eV": -5.5, "upper_mark_eV": -0.3}, "S 3p": {"electrons_per_atom": 4.7, "centre_eV": -3.57, "lower_mark_eV": -5.9, "upper_mark_eV": -1.4}}, "shares_within_0.3_eV_of_the_valence_band_top_percent": {"V 3d": 59, "S 3p": 23, "Fe 3d": 12, "Tl 6p": 2, "Tl 6s": 2, "the rest": 3}, "shares_within_0.3_eV_of_the_conduction_band_bottom_percent": {"Fe 3d": 62, "V 3d": 21, "S 3p": 10, "Tl 6p": 3, "the rest": 4}, "shares_of_the_highest_filled_state_percent": {"V 3d": 54, "S 3p": 29, "Fe 3d": 8, "Tl 6p": 4, "Tl 6s": 3, "the rest": 2}, "shares_of_the_lowest_empty_state_percent": {"Fe 3d": 61, "V 3d": 26, "S 3p": 5, "Tl 6p": 3, "the rest": 4}}, "ground_state": {"method": "r²SCAN", "program": "our DFT code", "energy_above_hull_meV_per_atom": 14, "magnetic_order": "antiferromagnetic"}, "notes_on_the_results": {"notes": ["Part of Tl 6p lies far down, among the s bands, which pull its lower mark down to −13.5 eV, and can pull its centre too, which comes out at −5.57 eV, so neither is given as a value."]}, "run_times": {"this_property": ["Our DFT code, r²SCAN single point with density of states (24 atoms, 96 k-points, 420-point k-mesh for the density of states, spin-polarised): 2.4 min on 16 vCPUs (Intel Xeon)."]}}